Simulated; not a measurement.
{"material": "amorphous B₀.₅Hf₀.₅O₁.₀₇N₀.₄₆ on GaN", "family": "amorphous insulators on GaN and silicon carbide", "design": {"channel": "GaN", "host": "Hf", "guest": "B", "share": 0.5, "nitrogen": 0.3}, "what": "one periodic stack of amorphous B₀.₅Hf₀.₅O₁.₀₇N₀.₄₆ and GaN(0001), with two interfaces", "formula": "Ga120Hf24B24H18N144O57", "method": "Quenched from the melt with the learned potential PET-MAD, and partly relaxed in r²SCAN with the channel's inner planes held. The barriers use this stack's line-up, HSE06 edges for the channel, and dielectric-dependent PBE0 edges for the vibrating glass. The channel is two mirrored halves, whose backs are capped with hydrogen and face each other across a gap.", "check_against_measurements": {"summary": "Barriers for holes were compared with 18 photoemission values from three groups, mostly of simple oxides on GaN. A change of insulator within one group's values was 0.63 eV off, against 1.03 eV for predicting no change, but among the metal oxides alone it was hardly better than predicting no change. Barriers for electrons failed the same check (1.6 eV off, no better than no change), and oxynitrides, the interface's own dipole and the other properties are unchecked.", "properties": {"barrier for holes": {"bar": "missed, with an error in a change of 0.63 eV, where 0.5 was allowed and predicting no change gives 1.03", "least_change_taken_as_resolved": "0.65 eV"}}, "failed": {"barrier for electrons": "an error in a change of 1.63 eV, against a bar of 0.50 and 1.60 for predicting no change"}}, "known_limit": "Against 12 measured cases on GaN and SiC, ten of this method's conduction edges were within about 0.8 eV, as often high as low. MgO's was about 3 eV too low, and that of an oxide of Al and Ti 1.5 eV too high. So a change in the barrier for electrons between insulators was no better than predicting none.", "caveats": ["By our own rule, a cell is partly crystallised if its cations' strongest Bragg peak is over half a perfect crystal's. Glassy ones have 0.15 to 0.4 of it, and some lie between.", "The hybrid's gaps of these glasses can miss those of real films by about 2 eV either way. Silica's is 9.9 eV against a measured 8.9 (Afanas'ev and Stesmans, 2000), and MgO's barriers on GaN are 2.3 eV for holes and 0.1 for electrons, against a measured 1.2 and 2.8 (Supardan and colleagues, 2019)."], "against_photoemission": "This very pair wasn't compared. In the check's HfO₂ on GaN, the barrier for holes is 0.31 eV above the median of 2 series of measurements (whose values span 1.3 eV). Nitrogen moves the valence edge, and this design may miss by another amount.", "quench_ps": 13.8, "partly_crystallised": false, "strongest_bragg_peak_of_the_cations": 0.171, "barriers_ev": {"electrons": 1.998, "holes": 0.2}, "r2scan_gap_at_one_k_point_ev": 1.305, "largest_force_left_ev_angstrom": 0.208, "structure_from_learned_potential": {"lattice_angstrom": [[9.567, 5.524, 0.0], [-9.567, 5.524, 0.0], [0.0, 0.0, 44.997]], "sites_fractional": [["Ga", 0.9996, 0.509, 0.6243], ["Ga", 0.1605, 0.8362, 0.6256], ["Ga", 0.991, 0.0004, 0.6238], ["Ga", 0.1648, 0.3455, 0.6264], ["Ga", 0.3396, 0.6761, 0.6207], ["Ga", 0.3296, 0.164, 0.6247], ["Ga", 0.4887, 0.4919, 0.6249], ["Ga", 0.6688, 0.8335, 0.6181], ["Ga", 0.5023, 0.0055, 0.6207], ["Ga", 0.6691, 0.337, 0.6256], ["Ga", 0.8441, 0.6723, 0.6223], ["Ga", 0.8327, 0.1693, 0.6201], ["N", 0.17, 0.6745, 0.6106], ["N", 0.3308, 0.0007, 0.61], ["N", 0.1646, 0.1733, 0.6128], ["N", 0.3314, 0.5044, 0.6091], ["N", 0.5034, 0.8385, 0.6064], ["N", 0.4973, 0.33, 0.6109], ["N", 0.6657, 0.6612, 0.6114], ["N", 0.8316, 0.0015, 0.6058], ["N", 0.6656, 0.1724, 0.6083], ["N", 0.8313, 0.4995, 0.6083], ["N", 0.0042, 0.8446, 0.608], ["N", 0.0008, 0.3412, 0.6094], ["Ga", 0.1663, 0.6678, 0.5662], ["Ga", 0.3321, 0.9998, 0.5661], ["Ga", 0.1661, 0.1677, 0.5671], ["Ga", 0.3328, 0.4998, 0.5658], ["Ga", 0.5001, 0.8341, 0.5639], ["Ga", 0.5003, 0.3325, 0.5667], ["Ga", 0.6667, 0.6646, 0.5661], ["Ga", 0.8342, 0.0006, 0.5639], ["Ga", 0.6667, 0.1682, 0.5653], ["Ga", 0.8329, 0.4989, 0.5657], ["Ga", 0.0011, 0.8351, 0.5654], ["Ga", 0.0011, 0.3352, 0.5661], ["N", 0.0, 0.5, 0.5516], ["N", 0.1667, 0.8333, 0.5516], ["N", 0.0, 0.0, 0.5516], ["N", 0.1667, 0.3333, 0.5516], ["N", 0.3333, 0.6667, 0.5516], ["N", 0.3333, 0.1667, 0.5516], ["N", 0.5, 0.5, 0.5516], ["N", 0.6667, 0.8333, 0.5516], ["N", 0.5, 0.0, 0.5516], ["N", 0.6667, 0.3333, 0.5516], ["N", 0.8333, 0.6667, 0.5516], ["N", 0.8333, 0.1667, 0.5516], ["Ga", 0.0, 0.5, 0.5081], ["Ga", 0.1667, 0.8333, 0.5081], ["Ga", 0.0, 0.0, 0.5081], ["Ga", 0.1667, 0.3333, 0.5081], ["Ga", 0.3333, 0.6667, 0.5081], ["Ga", 0.3333, 0.1667, 0.5081], ["Ga", 0.5, 0.5, 0.5081], ["Ga", 0.6667, 0.8333, 0.5081], ["Ga", 0.5, 0.0, 0.5081], ["Ga", 0.6667, 0.3333, 0.5081], ["Ga", 0.8333, 0.6667, 0.5081], ["Ga", 0.8333, 0.1667, 0.5081], ["N", 0.1667, 0.6667, 0.4939], ["N", 0.3333, 1.0, 0.4939], ["N", 0.1667, 0.1667, 0.4939], ["N", 0.3333, 0.5, 0.4939], ["N", 0.5, 0.8333, 0.4939], ["N", 0.5, 0.3333, 0.4939], ["N", 0.6667, 0.6667, 0.4939], ["N", 0.8333, 1.0, 0.4939], ["N", 0.6667, 0.1667, 0.4939], ["N", 0.8333, 0.5, 0.4939], ["N", 0.0, 0.8333, 0.4939], ["N", 1.0, 0.3333, 0.4939], ["Ga", 0.1667, 0.6667, 0.4504], ["Ga", 0.3333, 1.0, 0.4504], ["Ga", 0.1667, 0.1667, 0.4504], ["Ga", 0.3333, 0.5, 0.4504], ["Ga", 0.5, 0.8333, 0.4504], ["Ga", 0.5, 0.3333, 0.4504], ["Ga", 0.6667, 0.6667, 0.4504], ["Ga", 0.8333, 1.0, 0.4504], ["Ga", 0.6667, 0.1667, 0.4504], ["Ga", 0.8333, 0.5, 0.4504], ["Ga", 0.0, 0.8333, 0.4504], ["Ga", 1.0, 0.3333, 0.4504], ["N", 0.0, 0.5, 0.4362], ["N", 0.1667, 0.8333, 0.4362], ["N", 0.0, 0.0, 0.4362], ["N", 0.1667, 0.3333, 0.4362], ["N", 0.3333, 0.6667, 0.4362], ["N", 0.3333, 0.1667, 0.4362], ["N", 0.5, 0.5, 0.4362], ["N", 0.6667, 0.8333, 0.4362], ["N", 0.5, 0.0, 0.4362], ["N", 0.6667, 0.3333, 0.4362], ["N", 0.8333, 0.6667, 0.4362], ["N", 0.8333, 0.1667, 0.4362], ["Ga", 0.0, 0.5, 0.3927], ["Ga", 0.1667, 0.8333, 0.3927], ["Ga", 0.0, 0.0, 0.3927], ["Ga", 0.1667, 0.3333, 0.3927], ["Ga", 0.3333, 0.6667, 0.3927], ["Ga", 0.3333, 0.1667, 0.3927], ["Ga", 0.5, 0.5, 0.3927], ["Ga", 0.6667, 0.8333, 0.3927], ["Ga", 0.5, 0.0, 0.3927], ["Ga", 0.6667, 0.3333, 0.3927], ["Ga", 0.8333, 0.6667, 0.3927], ["Ga", 0.8333, 0.1667, 0.3927], ["N", 0.1667, 0.6667, 0.3784], ["N", 0.3333, 1.0, 0.3784], ["N", 0.1667, 0.1667, 0.3784], ["N", 0.3333, 0.5, 0.3784], ["N", 0.5, 0.8333, 0.3784], ["N", 0.5, 0.3333, 0.3784], ["N", 0.6667, 0.6667, 0.3784], ["N", 0.8333, 1.0, 0.3784], ["N", 0.6667, 0.1667, 0.3784], ["N", 0.8333, 0.5, 0.3784], ["N", 0.0, 0.8333, 0.3784], ["N", 1.0, 0.3333, 0.3784], ["H", 0.3333, 1.0, 0.3558], ["H", 0.1667, 0.1667, 0.3558], ["H", 0.3333, 0.5, 0.3558], ["H", 0.5, 0.8333, 0.3558], ["H", 0.6667, 0.6667, 0.3558], ["H", 0.6667, 0.1667, 0.3558], ["H", 0.8333, 0.5, 0.3558], ["H", 0.0, 0.8333, 0.3558], ["H", 1.0, 0.3333, 0.3558], ["Ga", 0.9949, 0.4945, 0.9993], ["Ga", 0.1623, 0.8322, 0.0017], ["Ga", 0.9993, 0.9904, 0.0011], ["Ga", 0.1675, 0.3279, 0.0031], ["Ga", 0.3286, 0.6604, 0.0001], ["Ga", 0.335, 0.1668, 0.0041], ["Ga", 0.4978, 0.4883, 0.0014], ["Ga", 0.6631, 0.8248, 0.0009], ["Ga", 0.4967, 0.9941, 0.0011], ["Ga", 0.6647, 0.3241, 0.0007], ["Ga", 0.8269, 0.6546, 0.9992], ["Ga", 0.8397, 0.1582, 0.9988], ["N", 0.1631, 0.6637, 0.0139], ["N", 0.3332, 0.9973, 0.0159], ["N", 0.1643, 0.1595, 0.0169], ["N", 0.334, 0.4973, 0.014], ["N", 0.4951, 0.8264, 0.0137], ["N", 0.5054, 0.33, 0.0167], ["N", 0.6634, 0.6575, 0.0145], ["N", 0.8314, 0.9915, 0.0144], ["N", 0.6699, 0.1567, 0.0126], ["N", 0.8313, 0.4927, 0.0144], ["N", 0.9917, 0.8216, 0.0143], ["N", 0.9977, 0.3297, 0.0139], ["Ga", 0.166, 0.6661, 0.0576], ["Ga", 0.3335, 0.9998, 0.0587], ["Ga", 0.1662, 0.1654, 0.0591], ["Ga", 0.3339, 0.5001, 0.058], ["Ga", 0.4993, 0.8323, 0.0577], ["Ga", 0.5014, 0.3336, 0.0591], ["Ga", 0.6668, 0.6654, 0.0578], ["Ga", 0.8333, 0.9993, 0.0578], ["Ga", 0.6675, 0.1654, 0.0573], ["Ga", 0.8335, 0.4996, 0.0577], ["Ga", 0.9985, 0.8318, 0.058], ["Ga", 0.999, 0.333, 0.0577], ["N", 0.0, 0.5, 0.0719], ["N", 0.1667, 0.8333, 0.0719], ["N", 0.0, 0.0, 0.0719], ["N", 0.1667, 0.3333, 0.0719], ["N", 0.3333, 0.6667, 0.0719], ["N", 0.3333, 0.1667, 0.0719], ["N", 0.5, 0.5, 0.0719], ["N", 0.6667, 0.8333, 0.0719], ["N", 0.5, 0.0, 0.0719], ["N", 0.6667, 0.3333, 0.0719], ["N", 0.8333, 0.6667, 0.0719], ["N", 0.8333, 0.1667, 0.0719], ["Ga", 0.0, 0.5, 0.1154], ["Ga", 0.1667, 0.8333, 0.1154], ["Ga", 0.0, 0.0, 0.1154], ["Ga", 0.1667, 0.3333, 0.1154], ["Ga", 0.3333, 0.6667, 0.1154], ["Ga", 0.3333, 0.1667, 0.1154], ["Ga", 0.5, 0.5, 0.1154], ["Ga", 0.6667, 0.8333, 0.1154], ["Ga", 0.5, 0.0, 0.1154], ["Ga", 0.6667, 0.3333, 0.1154], ["Ga", 0.8333, 0.6667, 0.1154], ["Ga", 0.8333, 0.1667, 0.1154], ["N", 0.1667, 0.6667, 0.1297], ["N", 0.3333, 1.0, 0.1297], ["N", 0.1667, 0.1667, 0.1297], ["N", 0.3333, 0.5, 0.1297], ["N", 0.5, 0.8333, 0.1297], ["N", 0.5, 0.3333, 0.1297], ["N", 0.6667, 0.6667, 0.1297], ["N", 0.8333, 1.0, 0.1297], ["N", 0.6667, 0.1667, 0.1297], ["N", 0.8333, 0.5, 0.1297], ["N", 0.0, 0.8333, 0.1297], ["N", 1.0, 0.3333, 0.1297], ["Ga", 0.1667, 0.6667, 0.1732], ["Ga", 0.3333, 1.0, 0.1732], ["Ga", 0.1667, 0.1667, 0.1732], ["Ga", 0.3333, 0.5, 0.1732], ["Ga", 0.5, 0.8333, 0.1732], ["Ga", 0.5, 0.3333, 0.1732], ["Ga", 0.6667, 0.6667, 0.1732], ["Ga", 0.8333, 1.0, 0.1732], ["Ga", 0.6667, 0.1667, 0.1732], ["Ga", 0.8333, 0.5, 0.1732], ["Ga", 0.0, 0.8333, 0.1732], ["Ga", 1.0, 0.3333, 0.1732], ["N", 0.0, 0.5, 0.1874], ["N", 0.1667, 0.8333, 0.1874], ["N", 0.0, 0.0, 0.1874], ["N", 0.1667, 0.3333, 0.1874], ["N", 0.3333, 0.6667, 0.1874], ["N", 0.3333, 0.1667, 0.1874], ["N", 0.5, 0.5, 0.1874], ["N", 0.6667, 0.8333, 0.1874], ["N", 0.5, 0.0, 0.1874], ["N", 0.6667, 0.3333, 0.1874], ["N", 0.8333, 0.6667, 0.1874], ["N", 0.8333, 0.1667, 0.1874], ["Ga", 0.0, 0.5, 0.2309], ["Ga", 0.1667, 0.8333, 0.2309], ["Ga", 0.0, 0.0, 0.2309], ["Ga", 0.1667, 0.3333, 0.2309], ["Ga", 0.3333, 0.6667, 0.2309], ["Ga", 0.3333, 0.1667, 0.2309], ["Ga", 0.5, 0.5, 0.2309], ["Ga", 0.6667, 0.8333, 0.2309], ["Ga", 0.5, 0.0, 0.2309], ["Ga", 0.6667, 0.3333, 0.2309], ["Ga", 0.8333, 0.6667, 0.2309], ["Ga", 0.8333, 0.1667, 0.2309], ["N", 0.1667, 0.6667, 0.2451], ["N", 0.3333, 1.0, 0.2451], ["N", 0.1667, 0.1667, 0.2451], ["N", 0.3333, 0.5, 0.2451], ["N", 0.5, 0.8333, 0.2451], ["N", 0.5, 0.3333, 0.2451], ["N", 0.6667, 0.6667, 0.2451], ["N", 0.8333, 1.0, 0.2451], ["N", 0.6667, 0.1667, 0.2451], ["N", 0.8333, 0.5, 0.2451], ["N", 0.0, 0.8333, 0.2451], ["N", 1.0, 0.3333, 0.2451], ["H", 0.3333, 1.0, 0.2678], ["H", 0.1667, 0.1667, 0.2678], ["H", 0.3333, 0.5, 0.2678], ["H", 0.5, 0.8333, 0.2678], ["H", 0.6667, 0.6667, 0.2678], ["H", 0.6667, 0.1667, 0.2678], ["H", 0.8333, 0.5, 0.2678], ["H", 0.0, 0.8333, 0.2678], ["H", 1.0, 0.3333, 0.2678], ["Hf", 0.0312, 0.3145, 0.7875], ["O", 0.7775, 0.8821, 0.8033], ["O", 0.6935, 0.5669, 0.6782], ["B", 0.1335, 0.4791, 0.8482], ["O", 0.7024, 0.2698, 0.7344], ["O", 0.4526, 0.1148, 0.7585], ["N", 0.5599, 0.5859, 0.7927], ["O", 0.2925, 0.405, 0.7226], ["O", 0.144, 0.0579, 0.8271], ["Hf", 0.7515, 0.6704, 0.7234], ["O", 0.6445, 0.7936, 0.9613], ["O", 0.6611, 0.8755, 0.6615], ["Hf", 0.3481, 0.1637, 0.8347], ["Hf", 0.0821, 0.1781, 0.8559], ["Hf", 0.7283, 0.7569, 0.8706], ["B", 0.3001, 0.5821, 0.7712], ["O", 0.5882, 0.3601, 0.8569], ["N", 0.0497, 0.0712, 0.708], ["O", 0.4517, 0.7058, 0.8157], ["B", 0.044, 0.1603, 0.9592], ["B", 0.4898, 0.9945, 0.8063], ["Hf", 0.2991, 0.8131, 0.7391], ["Hf", 0.5969, 0.789, 0.7766], ["O", 0.1088, 0.2009, 0.7681], ["N", 0.9529, 0.1944, 0.8248], ["O", 0.2738, 0.6277, 0.9583], ["Hf", 0.821, 0.457, 0.7547], ["O", 0.2309, 0.6706, 0.7078], ["O", 0.9623, 0.6768, 0.6528], ["O", 0.1255, 0.377, 0.8648], ["N", 0.4972, 0.6203, 0.9041], ["N", 0.658, 0.1019, 0.8612], ["N", 0.8281, 0.1337, 0.6605], ["B", 0.3954, 0.3173, 0.9477], ["N", 0.417, 0.8779, 0.8763], ["O", 0.3616, 0.2293, 0.729], ["N", 0.6256, 0.8659, 0.8659], ["Hf", 0.1844, 0.7109, 0.819], ["O", 0.1898, 0.8284, 0.8537], ["B", 0.8064, 0.9984, 0.6637], ["O", 0.5093, 0.1317, 0.8084], ["N", 0.343, 0.2971, 0.9177], ["O", 0.0432, 0.5086, 0.6659], ["O", 0.448, 0.9676, 0.9589], ["O", 0.6913, 0.0477, 0.7123], ["O", 0.6064, 0.4879, 0.7414], ["O", 0.7455, 0.8333, 0.7446], ["B", 0.0099, 0.7752, 0.7679], ["N", 0.5237, 0.5777, 0.8479], ["Hf", 0.4676, 0.4356, 0.8852], ["B", 0.5281, 0.8666, 0.6635], ["N", 0.1682, 0.3778, 0.6701], ["B", 0.1423, 0.5684, 0.9536], ["N", 0.3377, 0.0016, 0.7126], ["Hf", 0.803, 0.453, 0.934], ["N", 0.6741, 0.5006, 0.902], ["O", 0.8495, 0.1305, 0.7644], ["O", 0.4158, 0.7277, 0.6619], ["Hf", 0.7698, 0.0268, 0.8341], ["N", 0.0397, 0.0228, 0.9587], ["O", 0.4149, 0.625, 0.7521], ["O", 0.8093, 0.6789, 0.8372], ["Hf", 0.0376, 0.6811, 0.6918], ["Hf", 0.6412, 0.6486, 0.9368], ["N", 0.707, 0.3499, 0.6671], ["O", 0.0097, 0.9088, 0.773], ["B", 0.3827, 0.1192, 0.7317], ["O", 0.3581, 0.0583, 0.8678], ["O", 0.204, 0.8757, 0.6684], ["Hf", 0.6602, 0.0879, 0.7516], ["B", 0.5645, 0.9594, 0.8702], ["Hf", 0.6499, 0.494, 0.819], ["B", 0.4708, 0.1905, 0.7847], ["Hf", 0.775, 0.2313, 0.6914], ["O", 0.3635, 0.2048, 0.9648], ["N", 0.0829, 0.1479, 0.9017], ["O", 0.0414, 0.7486, 0.7996], ["O", 0.1518, 0.2895, 0.9632], ["O", 0.3037, 0.1252, 0.6688], ["N", 0.8977, 0.9541, 0.8572], ["Hf", 0.3441, 0.564, 0.6937], ["B", 0.7421, 0.196, 0.885], ["O", 0.2424, 0.6654, 0.7748], ["O", 0.3069, 0.2916, 0.856], ["N", 0.7539, 0.3295, 0.8933], ["N", 0.4377, 0.2917, 0.7935], ["O", 0.7392, 0.418, 0.7951], ["Hf", 0.9612, 0.0357, 0.7499], ["B", 0.7486, 0.4723, 0.6835], ["O", 0.8009, 0.8149, 0.9122], ["O", 0.9748, 0.3402, 0.7038], ["O", 0.6825, 0.3142, 0.9605], ["N", 0.0044, 0.51, 0.9542], ["B", 0.3167, 0.9188, 0.8673], ["N", 0.9064, 0.9485, 0.6624], ["Hf", 0.2322, 0.2418, 0.6947], ["O", 0.8682, 0.6675, 0.7601], ["B", 0.2147, 0.1668, 0.9122], ["O", 0.8167, 0.1472, 0.9012], ["O", 0.5098, 0.9771, 0.6617], ["O", 0.9041, 0.1352, 0.9587], ["B", 0.2871, 0.0008, 0.683], ["O", 0.9448, 0.8169, 0.7022], ["O", 0.3592, 0.8918, 0.8066], ["B", 0.9699, 0.9456, 0.6901], ["Hf", 0.4263, 0.694, 0.8706], ["Hf", 0.4188, 0.4194, 0.76], ["O", 0.2545, 0.4541, 0.7834], ["O", 0.2086, 0.0417, 0.9208], ["B", 0.6773, 0.392, 0.8829], ["O", 0.0758, 0.4834, 0.821], ["N", 0.4351, 0.4587, 0.6663], ["O", 0.1073, 0.7816, 0.7457], ["O", 0.9731, 0.4286, 0.7639], ["B", 0.5594, 0.5481, 0.681], ["B", 0.1425, 0.988, 0.9469], ["B", 0.3217, 0.9351, 0.9556], ["O", 0.6099, 0.9884, 0.7999], ["B", 0.0564, 0.4013, 0.68], ["O", 0.2239, 0.6163, 0.8571], ["B", 0.5015, 0.6147, 0.819], ["Hf", 0.8884, 0.0299, 0.9165], ["N", 0.1852, 0.8915, 0.9601], ["Hf", 0.9527, 0.8736, 0.8192], ["O", 0.5003, 0.8826, 0.7514], ["O", 0.4863, 0.4569, 0.9592], ["O", 0.7957, 0.616, 0.958], ["O", 0.5587, 0.6426, 0.7014], ["N", 0.8465, 0.5335, 0.7084]]}, "structure_after_r2scan": {"lattice_angstrom": [[9.567, 5.524, 0.0], [-9.567, 5.524, 0.0], [0.0, 0.0, 44.997]], "sites_fractional": [["Ga", 0.0021, 0.511, 0.6248], ["Ga", 0.1601, 0.8338, 0.6265], ["Ga", 0.9935, 0.0014, 0.6235], ["Ga", 0.168, 0.3472, 0.6262], ["Ga", 0.3429, 0.6759, 0.6212], ["Ga", 0.3326, 0.1636, 0.6244], ["Ga", 0.4907, 0.4916, 0.6253], ["Ga", 0.6721, 0.8349, 0.6187], ["Ga", 0.5038, 0.0055, 0.6209], ["Ga", 0.6715, 0.3372, 0.6255], ["Ga", 0.8476, 0.6732, 0.6234], ["Ga", 0.8359, 0.1723, 0.6201], ["N", 0.1737, 0.675, 0.6106], ["N", 0.3319, 0.9994, 0.6099], ["N", 0.1677, 0.1741, 0.6125], ["N", 0.3354, 0.5057, 0.6089], ["N", 0.5062, 0.8389, 0.6065], ["N", 0.4994, 0.3303, 0.6106], ["N", 0.6687, 0.6625, 0.6116], ["N", 0.8338, 0.0029, 0.6058], ["N", 0.6671, 0.1724, 0.6082], ["N", 0.834, 0.5014, 0.6083], ["N", 0.0058, 0.8449, 0.608], ["N", 0.0041, 0.3436, 0.6091], ["Ga", 0.167, 0.668, 0.5665], ["Ga", 0.3321, 0.9995, 0.5663], ["Ga", 0.1666, 0.168, 0.5673], ["Ga", 0.3333, 0.5001, 0.5659], ["Ga", 0.5004, 0.8342, 0.5642], ["Ga", 0.5005, 0.3326, 0.5668], ["Ga", 0.6671, 0.6646, 0.5665], ["Ga", 0.8342, 0.0007, 0.564], ["Ga", 0.6668, 0.1682, 0.5655], ["Ga", 0.8334, 0.4994, 0.5659], ["Ga", 0.0013, 0.8351, 0.5656], ["Ga", 0.0017, 0.3357, 0.5661], ["N", 0.0, 0.5, 0.5516], ["N", 0.1667, 0.8333, 0.5516], ["N", 0.0, 0.0, 0.5516], ["N", 0.1667, 0.3333, 0.5516], ["N", 0.3333, 0.6667, 0.5516], ["N", 0.3333, 0.1667, 0.5516], ["N", 0.5, 0.5, 0.5516], ["N", 0.6667, 0.8333, 0.5516], ["N", 0.5, 0.0, 0.5516], ["N", 0.6667, 0.3333, 0.5516], ["N", 0.8333, 0.6667, 0.5516], ["N", 0.8333, 0.1667, 0.5516], ["Ga", 0.0, 0.5, 0.5081], ["Ga", 0.1667, 0.8333, 0.5081], ["Ga", 0.0, 0.0, 0.5081], ["Ga", 0.1667, 0.3333, 0.5081], ["Ga", 0.3333, 0.6667, 0.5081], ["Ga", 0.3333, 0.1667, 0.5081], ["Ga", 0.5, 0.5, 0.5081], ["Ga", 0.6667, 0.8333, 0.5081], ["Ga", 0.5, 0.0, 0.5081], ["Ga", 0.6667, 0.3333, 0.5081], ["Ga", 0.8333, 0.6667, 0.5081], ["Ga", 0.8333, 0.1667, 0.5081], ["N", 0.1667, 0.6667, 0.4939], ["N", 0.3333, 1.0, 0.4939], ["N", 0.1667, 0.1667, 0.4939], ["N", 0.3333, 0.5, 0.4939], ["N", 0.5, 0.8333, 0.4939], ["N", 0.5, 0.3333, 0.4939], ["N", 0.6667, 0.6667, 0.4939], ["N", 0.8333, 1.0, 0.4939], ["N", 0.6667, 0.1667, 0.4939], ["N", 0.8333, 0.5, 0.4939], ["N", 0.0, 0.8333, 0.4939], ["N", 1.0, 0.3333, 0.4939], ["Ga", 0.1667, 0.6667, 0.4504], ["Ga", 0.3333, 1.0, 0.4504], ["Ga", 0.1667, 0.1667, 0.4504], ["Ga", 0.3333, 0.5, 0.4504], ["Ga", 0.5, 0.8333, 0.4504], ["Ga", 0.5, 0.3333, 0.4504], ["Ga", 0.6667, 0.6667, 0.4504], ["Ga", 0.8333, 1.0, 0.4504], ["Ga", 0.6667, 0.1667, 0.4504], ["Ga", 0.8333, 0.5, 0.4504], ["Ga", 0.0, 0.8333, 0.4504], ["Ga", 1.0, 0.3333, 0.4504], ["N", 0.0, 0.5, 0.4362], ["N", 0.1667, 0.8333, 0.4362], ["N", 0.0, 0.0, 0.4362], ["N", 0.1667, 0.3333, 0.4362], ["N", 0.3333, 0.6667, 0.4362], ["N", 0.3333, 0.1667, 0.4362], ["N", 0.5, 0.5, 0.4362], ["N", 0.6667, 0.8333, 0.4362], ["N", 0.5, 0.0, 0.4362], ["N", 0.6667, 0.3333, 0.4362], ["N", 0.8333, 0.6667, 0.4362], ["N", 0.8333, 0.1667, 0.4362], ["Ga", 0.0, 0.5, 0.3927], ["Ga", 0.1667, 0.8333, 0.3927], ["Ga", 0.0, 0.0, 0.3927], ["Ga", 0.1667, 0.3333, 0.3927], ["Ga", 0.3333, 0.6667, 0.3927], ["Ga", 0.3333, 0.1667, 0.3927], ["Ga", 0.5, 0.5, 0.3927], ["Ga", 0.6667, 0.8333, 0.3927], ["Ga", 0.5, 0.0, 0.3927], ["Ga", 0.6667, 0.3333, 0.3927], ["Ga", 0.8333, 0.6667, 0.3927], ["Ga", 0.8333, 0.1667, 0.3927], ["N", 0.1667, 0.6667, 0.3784], ["N", 0.3333, 1.0, 0.3784], ["N", 0.1667, 0.1667, 0.3784], ["N", 0.3333, 0.5, 0.3784], ["N", 0.5, 0.8333, 0.3784], ["N", 0.5, 0.3333, 0.3784], ["N", 0.6667, 0.6667, 0.3784], ["N", 0.8333, 1.0, 0.3784], ["N", 0.6667, 0.1667, 0.3784], ["N", 0.8333, 0.5, 0.3784], ["N", 0.0, 0.8333, 0.3784], ["N", 1.0, 0.3333, 0.3784], ["H", 0.3333, 1.0, 0.3558], ["H", 0.1667, 0.1667, 0.3558], ["H", 0.3333, 0.5, 0.3558], ["H", 0.5, 0.8333, 0.3558], ["H", 0.6667, 0.6667, 0.3558], ["H", 0.6667, 0.1667, 0.3558], ["H", 0.8333, 0.5, 0.3558], ["H", 0.0, 0.8333, 0.3558], ["H", 1.0, 0.3333, 0.3558], ["Ga", 0.9932, 0.4965, 0.9992], ["Ga", 0.1613, 0.8352, 0.0007], ["Ga", 0.997, 0.9924, 0.0008], ["Ga", 0.1659, 0.3299, 0.0032], ["Ga", 0.3268, 0.6618, 0.9999], ["Ga", 0.3336, 0.1697, 0.003], ["Ga", 0.4965, 0.4905, 0.0003], ["Ga", 0.6634, 0.827, 0.9997], ["Ga", 0.495, 0.9958, 0.0006], ["Ga", 0.6638, 0.3259, 0.0006], ["Ga", 0.8241, 0.6551, 0.9983], ["Ga", 0.8377, 0.1609, 0.9989], ["N", 0.1624, 0.6668, 0.0138], ["N", 0.3322, 0.9999, 0.0155], ["N", 0.1631, 0.1609, 0.0168], ["N", 0.333, 0.4991, 0.0141], ["N", 0.4946, 0.8281, 0.0131], ["N", 0.504, 0.3324, 0.0163], ["N", 0.6616, 0.6591, 0.0141], ["N", 0.8301, 0.9932, 0.0145], ["N", 0.6674, 0.1576, 0.0129], ["N", 0.8301, 0.4947, 0.0145], ["N", 0.9905, 0.8234, 0.0138], ["N", 0.9966, 0.3321, 0.0143], ["Ga", 0.1658, 0.6667, 0.0574], ["Ga", 0.3334, 0.0002, 0.0583], ["Ga", 0.1662, 0.1655, 0.0588], ["Ga", 0.334, 0.5003, 0.0578], ["Ga", 0.4994, 0.8325, 0.0572], ["Ga", 0.5012, 0.3339, 0.0586], ["Ga", 0.6665, 0.6655, 0.0573], ["Ga", 0.833, 0.9993, 0.0576], ["Ga", 0.6672, 0.1654, 0.0572], ["Ga", 0.8333, 0.5, 0.0575], ["Ga", 0.9982, 0.8318, 0.0575], ["Ga", 0.9987, 0.3333, 0.0576], ["N", 0.0, 0.5, 0.0719], ["N", 0.1667, 0.8333, 0.0719], ["N", 0.0, 0.0, 0.0719], ["N", 0.1667, 0.3333, 0.0719], ["N", 0.3333, 0.6667, 0.0719], ["N", 0.3333, 0.1667, 0.0719], ["N", 0.5, 0.5, 0.0719], ["N", 0.6667, 0.8333, 0.0719], ["N", 0.5, 0.0, 0.0719], ["N", 0.6667, 0.3333, 0.0719], ["N", 0.8333, 0.6667, 0.0719], ["N", 0.8333, 0.1667, 0.0719], ["Ga", 0.0, 0.5, 0.1154], ["Ga", 0.1667, 0.8333, 0.1154], ["Ga", 0.0, 0.0, 0.1154], ["Ga", 0.1667, 0.3333, 0.1154], ["Ga", 0.3333, 0.6667, 0.1154], ["Ga", 0.3333, 0.1667, 0.1154], ["Ga", 0.5, 0.5, 0.1154], ["Ga", 0.6667, 0.8333, 0.1154], ["Ga", 0.5, 0.0, 0.1154], ["Ga", 0.6667, 0.3333, 0.1154], ["Ga", 0.8333, 0.6667, 0.1154], ["Ga", 0.8333, 0.1667, 0.1154], ["N", 0.1667, 0.6667, 0.1297], ["N", 0.3333, 1.0, 0.1297], ["N", 0.1667, 0.1667, 0.1297], ["N", 0.3333, 0.5, 0.1297], ["N", 0.5, 0.8333, 0.1297], ["N", 0.5, 0.3333, 0.1297], ["N", 0.6667, 0.6667, 0.1297], ["N", 0.8333, 1.0, 0.1297], ["N", 0.6667, 0.1667, 0.1297], ["N", 0.8333, 0.5, 0.1297], ["N", 0.0, 0.8333, 0.1297], ["N", 1.0, 0.3333, 0.1297], ["Ga", 0.1667, 0.6667, 0.1732], ["Ga", 0.3333, 1.0, 0.1732], ["Ga", 0.1667, 0.1667, 0.1732], ["Ga", 0.3333, 0.5, 0.1732], ["Ga", 0.5, 0.8333, 0.1732], ["Ga", 0.5, 0.3333, 0.1732], ["Ga", 0.6667, 0.6667, 0.1732], ["Ga", 0.8333, 1.0, 0.1732], ["Ga", 0.6667, 0.1667, 0.1732], ["Ga", 0.8333, 0.5, 0.1732], ["Ga", 0.0, 0.8333, 0.1732], ["Ga", 1.0, 0.3333, 0.1732], ["N", 0.0, 0.5, 0.1874], ["N", 0.1667, 0.8333, 0.1874], ["N", 0.0, 0.0, 0.1874], ["N", 0.1667, 0.3333, 0.1874], ["N", 0.3333, 0.6667, 0.1874], ["N", 0.3333, 0.1667, 0.1874], ["N", 0.5, 0.5, 0.1874], ["N", 0.6667, 0.8333, 0.1874], ["N", 0.5, 0.0, 0.1874], ["N", 0.6667, 0.3333, 0.1874], ["N", 0.8333, 0.6667, 0.1874], ["N", 0.8333, 0.1667, 0.1874], ["Ga", 0.0, 0.5, 0.2309], ["Ga", 0.1667, 0.8333, 0.2309], ["Ga", 0.0, 0.0, 0.2309], ["Ga", 0.1667, 0.3333, 0.2309], ["Ga", 0.3333, 0.6667, 0.2309], ["Ga", 0.3333, 0.1667, 0.2309], ["Ga", 0.5, 0.5, 0.2309], ["Ga", 0.6667, 0.8333, 0.2309], ["Ga", 0.5, 0.0, 0.2309], ["Ga", 0.6667, 0.3333, 0.2309], ["Ga", 0.8333, 0.6667, 0.2309], ["Ga", 0.8333, 0.1667, 0.2309], ["N", 0.1667, 0.6667, 0.2451], ["N", 0.3333, 1.0, 0.2451], ["N", 0.1667, 0.1667, 0.2451], ["N", 0.3333, 0.5, 0.2451], ["N", 0.5, 0.8333, 0.2451], ["N", 0.5, 0.3333, 0.2451], ["N", 0.6667, 0.6667, 0.2451], ["N", 0.8333, 1.0, 0.2451], ["N", 0.6667, 0.1667, 0.2451], ["N", 0.8333, 0.5, 0.2451], ["N", 0.0, 0.8333, 0.2451], ["N", 1.0, 0.3333, 0.2451], ["H", 0.3333, 1.0, 0.2678], ["H", 0.1667, 0.1667, 0.2678], ["H", 0.3333, 0.5, 0.2678], ["H", 0.5, 0.8333, 0.2678], ["H", 0.6667, 0.6667, 0.2678], ["H", 0.6667, 0.1667, 0.2678], ["H", 0.8333, 0.5, 0.2678], ["H", 0.0, 0.8333, 0.2678], ["H", 1.0, 0.3333, 0.2678], ["Hf", 0.0343, 0.3131, 0.7872], ["O", 0.7774, 0.8821, 0.8], ["O", 0.7028, 0.5697, 0.6765], ["B", 0.1481, 0.4953, 0.8462], ["O", 0.7101, 0.2717, 0.7323], ["O", 0.4695, 0.1272, 0.7575], ["N", 0.5467, 0.5889, 0.7914], ["O", 0.2954, 0.4013, 0.7217], ["O", 0.1331, 0.0442, 0.8278], ["Hf", 0.7592, 0.6706, 0.7219], ["O", 0.6547, 0.8012, 0.9601], ["O", 0.6671, 0.882, 0.6614], ["Hf", 0.3363, 0.1301, 0.8355], ["Hf", 0.0856, 0.1793, 0.8551], ["Hf", 0.7221, 0.7558, 0.868], ["B", 0.2948, 0.5723, 0.7663], ["O", 0.5928, 0.3658, 0.8564], ["N", 0.0596, 0.0749, 0.707], ["O", 0.4128, 0.6875, 0.8162], ["B", 0.0411, 0.1657, 0.9594], ["B", 0.4788, 0.9835, 0.7989], ["Hf", 0.311, 0.8238, 0.7397], ["Hf", 0.6023, 0.7878, 0.7731], ["O", 0.1088, 0.1947, 0.768], ["N", 0.9591, 0.2044, 0.8258], ["O", 0.2701, 0.629, 0.9586], ["Hf", 0.8166, 0.4558, 0.7552], ["O", 0.2401, 0.6787, 0.7073], ["O", 0.9749, 0.6801, 0.6526], ["O", 0.174, 0.4051, 0.8605], ["N", 0.4959, 0.6203, 0.902], ["N", 0.6679, 0.0987, 0.8608], ["N", 0.8365, 0.1413, 0.6603], ["B", 0.3874, 0.3226, 0.9468], ["N", 0.4291, 0.8814, 0.879], ["O", 0.3704, 0.2334, 0.7282], ["N", 0.6135, 0.8526, 0.8593], ["Hf", 0.2028, 0.7138, 0.8135], ["O", 0.2676, 0.893, 0.8418], ["B", 0.813, 0.0052, 0.6639], ["O", 0.4944, 0.113, 0.808], ["N", 0.3306, 0.3043, 0.9175], ["O", 0.0427, 0.5033, 0.666], ["O", 0.4443, 0.9706, 0.9589], ["O", 0.7338, 0.064, 0.7123], ["O", 0.6125, 0.491, 0.7414], ["O", 0.7497, 0.8312, 0.7428], ["B", 0.0162, 0.7759, 0.7661], ["N", 0.5088, 0.5672, 0.8457], ["Hf", 0.4597, 0.43, 0.8835], ["B", 0.5318, 0.8674, 0.6635], ["N", 0.179, 0.3815, 0.6689], ["B", 0.1385, 0.5693, 0.9535], ["N", 0.3497, 0.0083, 0.7122], ["Hf", 0.7981, 0.4508, 0.9335], ["N", 0.6688, 0.4979, 0.9022], ["O", 0.8504, 0.1272, 0.7671], ["O", 0.423, 0.7266, 0.6618], ["Hf", 0.7723, 0.0316, 0.8312], ["N", 0.0361, 0.0274, 0.9586], ["O", 0.4109, 0.6241, 0.7471], ["O", 0.8014, 0.6768, 0.8345], ["Hf", 0.0485, 0.6841, 0.6928], ["Hf", 0.6395, 0.6501, 0.9344], ["N", 0.7158, 0.3519, 0.6663], ["O", 0.0136, 0.9083, 0.7711], ["B", 0.3961, 0.1266, 0.731], ["O", 0.3875, 0.0797, 0.8735], ["O", 0.2093, 0.879, 0.6688], ["Hf", 0.6717, 0.0911, 0.7493], ["B", 0.5722, 0.9545, 0.8688], ["Hf", 0.6335, 0.4871, 0.818], ["B", 0.4708, 0.1893, 0.785], ["Hf", 0.8016, 0.2515, 0.6919], ["O", 0.3589, 0.2095, 0.9638], ["N", 0.0704, 0.1545, 0.9014], ["O", 0.052, 0.7497, 0.7978], ["O", 0.1491, 0.2946, 0.9634], ["O", 0.3141, 0.1283, 0.668], ["N", 0.8907, 0.9541, 0.8544], ["Hf", 0.3554, 0.5718, 0.6963], ["B", 0.7335, 0.1898, 0.8862], ["O", 0.2306, 0.6481, 0.7701], ["O", 0.3048, 0.268, 0.8561], ["N", 0.7491, 0.3261, 0.8934], ["N", 0.4364, 0.2884, 0.7943], ["O", 0.7291, 0.4136, 0.7947], ["Hf", 0.9633, 0.0354, 0.7485], ["B", 0.7566, 0.4741, 0.6826], ["O", 0.7958, 0.8163, 0.9097], ["O", 0.0002, 0.3507, 0.7056], ["O", 0.6823, 0.3142, 0.9608], ["N", 0.0006, 0.5118, 0.955], ["B", 0.3578, 0.9471, 0.8668], ["N", 0.911, 0.953, 0.6622], ["Hf", 0.2412, 0.2454, 0.6932], ["O", 0.8731, 0.6676, 0.7595], ["B", 0.2032, 0.1736, 0.9119], ["O", 0.7864, 0.1302, 0.9062], ["O", 0.5102, 0.9755, 0.6618], ["O", 0.9017, 0.1408, 0.9598], ["B", 0.296, 0.0046, 0.6828], ["O", 0.9505, 0.8198, 0.7015], ["O", 0.3532, 0.887, 0.7882], ["B", 0.9779, 0.9496, 0.6897], ["Hf", 0.4134, 0.687, 0.869], ["Hf", 0.4191, 0.4125, 0.7591], ["O", 0.2566, 0.4479, 0.7792], ["O", 0.1989, 0.0478, 0.9197], ["B", 0.6754, 0.3922, 0.8826], ["O", 0.0938, 0.4898, 0.8183], ["N", 0.442, 0.4574, 0.6667], ["O", 0.1095, 0.7803, 0.7429], ["O", 0.9616, 0.4185, 0.7651], ["B", 0.5676, 0.5491, 0.6802], ["B", 0.1384, 0.9936, 0.9461], ["B", 0.3202, 0.9429, 0.9542], ["O", 0.5984, 0.9752, 0.7969], ["B", 0.071, 0.4053, 0.68], ["O", 0.2051, 0.6334, 0.857], ["B", 0.4797, 0.6078, 0.8176], ["Hf", 0.8778, 0.0274, 0.9179], ["N", 0.1836, 0.8989, 0.9592], ["Hf", 0.9453, 0.8677, 0.8166], ["O", 0.5173, 0.8852, 0.745], ["O", 0.4807, 0.4622, 0.9585], ["O", 0.7914, 0.6156, 0.9578], ["O", 0.5699, 0.6454, 0.7006], ["N", 0.8529, 0.5335, 0.7077]]}, "definitions": "The barrier for holes is the channel's valence edge less the insulator's, and that for electrons is the insulator's conduction edge less the channel's. By our own rule, the glass's valence edge passes over one filled level for every 20 anions, which in oxides usually puts it 0.2 to 0.7 eV under the highest, and with nitrogen can put it further. Its conduction edge passes over up to as many empty levels that are spread over fewer than ten atoms.", "run_times": ["r²SCAN and HSE06 on the channel's crystal (4 atoms): 11 s on 16 vCPUs (Intel Xeon).", "melt, quench and vibrations of the glass with PET-MAD, 6 runs (116 atoms): 1,076 to 1,955 s each on 4 vCPUs (Intel Xeon).", "r²SCAN relaxation of the glass in the DFT code, 6 runs (116 atoms): 226 to 968 s each on 16 vCPUs (AMD EPYC, Intel Xeon).", "levels of the glass in the DFT code, once with HSE06 and twice with dielectric-dependent PBE0, 6 runs (116 atoms): 600 to 938 s each on 16 vCPUs (Intel Xeon).", "melt and quench of the insulator on the channel with PET-MAD, 10 runs (297 atoms): 911 to 1,652 s each on 16 vCPUs (Intel Xeon).", "r²SCAN relaxation of the stack in the DFT code, 10 runs (387 atoms): 538 to 1,316 s each on 16 vCPUs (AMD EPYC, Intel Xeon)."]}